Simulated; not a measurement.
{"formula": "AgPaCl6", "space_group": "C2/m", "property": "orbital make-up of the electronic states", "method": {"name": "r²SCAN+rVV10, with Löwdin's projections of the states", "program": "our DFT code", "known_error": "In our tests on 61 crystals, our DFT code and VASP agreed within 0.05 eV on a centre and 1 point on a share nine times in ten, but another choice of orbitals often changes a share by 10 to 60% of itself, and typically moves a centre by 0.1 eV, or by 0.3 for an early metal's d and 0.7 for a metal's p."}, "notes": ["Our DFT code projects the states on free atoms' orbitals, made orthogonal by Löwdin's method, and our own script averages over energy, so counts and shares are approximate.", "A shell's centre is the mean energy of the middle 80% of its filled states, over all its element's atoms, and its marks are the means around their 10% and 90% points. Its count includes its share of the bonds, so a formally empty shell has one too.", "Energies are from the valence-band top, and states are counted down to −12 eV, or −17 for Pa 6d and Cl 3p. A shell may have gaps between its marks, so its centre is a mean and needn't be a level. Weight in a distant band can pull a mark far out, and the centre too.", "In reality the 5f states of Pa are much changed by spin–orbit coupling and by correlation, which are left out, so their figures are only a rough guide.", "The shares of the highest filled and the lowest empty state are means over any states that are degenerate with them. Those within 0.3 eV can differ, since a flatter band nearby can outweigh that state.", "The rest of the states lies in shells that aren't named, such as most elements' outer s, or in no orbital, as between the atoms. Most metals' empty p shells aren't projected on, so their neighbours' counts and shares take in part of that weight.", "The d shell of Pa is wide enough to take in part of the neighbours' states, so its weight in the filled states can be too high.", "The remaining notes are on the crystal's structure and ground state.", "Few compounds of Pa have been made, so a missing competing phase is likelier than usual.", "Where empty 5f levels set the gap, that in r²SCAN+rVV10 can be far narrower than a hybrid functional's, and we haven't tested it against measurement.", "With spin–orbit coupling a gap in r²SCAN+rVV10 is usually too narrow, so it needn't be nearer the real one than the gap without."], "values": {"filled_shells": {"Ag 4d": {"electrons_per_atom": 9.9, "centre_eV": -2.04, "lower_mark_eV": -3.7, "upper_mark_eV": -0.6}, "Pa 6d": {"electrons_per_atom": 2.5, "centre_eV": null, "lower_mark_eV": null, "upper_mark_eV": -2.5}, "Pa 5f": {"electrons_per_atom": 1.6, "centre_eV": -2.21, "lower_mark_eV": -3.2, "upper_mark_eV": -1.0}, "Cl 3p": {"electrons_per_atom": 5.2, "centre_eV": -2.64, "lower_mark_eV": -4.0, "upper_mark_eV": -1.3}}, "shares_within_0.3_eV_of_the_valence_band_top_percent": {"Cl 3p": 52, "Ag 4d": 45, "Pa 5f": 2, "the rest": 1}, "shares_within_0.3_eV_of_the_conduction_band_bottom_percent": {"Pa 5f": 95, "Cl 3p": 4, "the rest": 1}, "shares_of_the_highest_filled_state_percent": {"Cl 3p": 56, "Ag 4d": 43, "the rest": 1}, "shares_of_the_lowest_empty_state_percent": {"Pa 5f": 99}}, "structure": {"cell": {"a": 6.542, "b": 11.027, "c": 6.459, "beta": 109.96}, "sites": [["Ag", "2a", 0, 0, 0], ["Pa", "2d", 0, 0.5, 0.5], ["Cl", "4i", 0.2562, 0, 0.7328], ["Cl", "8j", 0.2342, 0.3327, 0.7456]], "relaxed_in": "r²SCAN+rVV10", "starting_structure": "a calculated one from the Open Quantum Materials Database"}, "ground_state": {"method": "r²SCAN+rVV10", "program": "our DFT code", "energy_above_hull_meV_per_atom": 0, "magnetic_order": "none"}, "notes_on_the_results": {"notes": ["Part of Pa 6d lies far down, among the s bands, which pull its lower mark down to −15.0 eV, and can pull its centre too, which comes out at −5.79 eV, so neither is given as a value."]}, "run_times": {"this_property": ["Our DFT code, r²SCAN+rVV10 single point with density of states (8 atoms, 100 k-points, 1,089-point k-mesh for the density of states): 36 s on 16 vCPUs (Intel Xeon)."]}}